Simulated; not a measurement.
{"material": "amorphous Al₃O₃N", "defect": "interstitial H", "method": "These results are calculated by density functional theory, in the hybrid HSE06 unless a key names another functional. The film is modelled by 6 periodic cells, with no surface, which were chosen from 12 for a low energy and a wide gap. First the learned potential PET-MAD-S 1.6 quenched them from the melt at about 60 K/ps, with springs to keep hot anions from pairing. r²SCAN then aged each by keeping whichever of over 100 local disturbances lowered it, and r²SCAN+rVV10 relaxed it to zero stress. Plain r²SCAN then relaxed its atoms once more. Each site is a random hollow of a cell. The film only relaxes about the defect, and isn't melted or annealed with it, so an impurity that was there during growth may be bonded otherwise. The search can move the defect by a bond or more, and to another place at each charge. Our plane-wave PAW DFT code relaxed each charge at fixed volume and spin, first in r²SCAN (500 eV) from distorted starts and from the neighbouring charges' structures, and then in HSE06 (450 eV) from the best of those, at the k-point (¼, ¼, ¼), with Γ too for the band edges. Spin–orbit coupling and zero-point motion are left out. Charged cells have Kumagai and Oba's correction, and vertical levels that of Gake et al., both in our own code, with the film's dielectric constants from perturbation theory in r²SCAN, at Γ in one to three of its cells.", "known_error": "In our tests, mostly on vacancies, H and main-group guests in oxides and nitrides, a site's thermodynamic level in HSE06 moved by 0.05 eV in VASP at the same structures (root mean square), by 0.2 in a cell four times as large, and by 0.2 with 60% more starts, which moved a mean of six sites by 0.1. Most hardly moved, and a few by 1 eV or more. Those starts moved HSE06's vertical levels by 0.4 eV, and formation energies in both HSE06 and r²SCAN by 0.2, apart from two sites in Si₃N₄. Where we compared them, HSE06's gaps of such cells lay from about 1.5 eV under measured ones (SiO₂ and AlN) to about 1 over (Nb₂O₅), so whether a level near an edge is in a real film's gap isn't settled.", "check_against_measurements": "We found no measured level of an identified defect in an amorphous nitride. In HSE06, eleven vertical levels in amorphous oxides were 0.9 eV from measured absorption, photoemission and detrapping energies (root mean square), which misses our bar of 0.6, though an absorption also has the attraction that these leave out. The error in a change was 1.2 eV, against 2.1 for predicting none. HSE06's thermodynamic levels in two silicate glasses failed against redox potentials in melts: under 80% of pairs were in order, and changes were worse than predicting none. A melt compensates each charge and these cells don't, and the errors follow the defect's charge, by about 1 eV for each unit.", "definitions": "A level is the Fermi level at which two relaxed charges are equal in energy, whatever barrier lies between them. A vertical level keeps the atoms of its first charge, and has no attraction between electron and hole. Each method's edges are its own highest filled and lowest empty levels of the same cell with nothing added. They can be tail states, and they and the film's own traps can lie on the miscoordinated atoms that a fast quench leaves. U is the level at which a charge gains an electron less that at which it loses one. It is given only at sites where every carrier is on or beside the defect, so its mean needn't be the difference of the mean levels. A carrier counts as spread if under about half of it lies in a sphere of 15 atoms' volume. So small a cell can't hold a shallow, hydrogen-like state. A state with no unpaired electron is spin-restricted. Each method has its own state of each charge, which is the lowest that it found, except that one with a spread carrier has to be 0.7 eV lower to count, and one with a carrier trapped elsewhere 0.5 eV. Charges that weren't tried can be lower, as the film itself can trap further carriers. A bond is any contact within 0.45 Å of the covalent radii's sum that no third atom bridges at over 80°. Formation energies have the Fermi level at the method's own valence edge, and exchange atoms with H₂ molecules. They leave out what the glass itself gained, where undoing the defect shows a gain. An atom's spin or share is that in its Voronoi cell.", "charges_tried": ["+1", "0", "−1"], "site": "6 of 6", "place_angstrom": [3.29, 3.27, 1.61], "the_host_cells_atoms_by_number_of_bonds_in_r2scan": {"Al": {"4": 30, "5": 16, "6": 2}, "N": {"3": 3, "4": 13}, "O": {"3": 41, "4": 7}}, "structure_before_relaxing_made_from_the_r2scan_host": {"lattice_angstrom": [[10.571, -0.073, -0.04], [-0.075, 10.86, 0.079], [-0.041, 0.079, 10.579]], "positions_angstrom": {"Al1": [8.94, 5.71, 9.36], "Al2": [2.01, 1.91, 4.9], "Al3": [0.2, 10.23, 4.51], "Al4": [6.07, 4.54, 8.64], "Al5": [5.34, 1.67, 9.8], "Al6": [-0.13, 4.74, 6.77], "Al7": [8.74, 5.24, 4.25], "Al8": [7.99, 3.13, 10.71], "Al9": [10.03, 6.71, 1.65], "Al10": [9.63, 2.26, 4.95], "Al11": [1.57, 8.31, 3.0], "Al12": [0.08, 1.65, 10.36], "Al13": [0.91, 4.6, 4.06], "Al14": [5.03, 9.9, 1.09], "Al15": [8.02, 10.0, 6.24], "Al16": [2.28, 0.01, 1.42], "Al17": [7.71, 8.81, 0.85], "Al18": [6.19, 1.69, 6.81], "Al19": [2.73, 2.69, -0.15], "Al20": [0.58, 1.85, 7.75], "Al21": [6.01, 4.5, 5.49], "Al22": [3.66, 4.23, 3.68], "Al23": [4.29, 7.11, 2.81], "Al24": [0.39, 4.37, 10.06], "Al25": [3.97, 7.96, 8.19], "Al26": [6.89, 2.9, 3.47], "Al27": [0.96, 7.15, 8.51], "Al28": [0.68, 9.63, 7.32], "Al29": [5.46, 6.88, 0.22], "Al30": [6.91, 6.31, 2.73], "Al31": [8.07, 0.53, 8.9], "Al32": [3.58, 2.64, 7.57], "Al33": [5.37, 4.1, 1.15], "Al34": [3.34, 5.34, 9.46], "Al35": [7.77, 6.62, 6.83], "Al36": [6.03, 8.68, 5.1], "Al37": [4.52, 1.37, 3.05], "Al38": [3.59, 10.78, 6.03], "Al39": [0.26, 7.02, 5.55], "Al40": [7.05, 8.45, 8.53], "Al41": [7.52, 11.0, 3.33], "Al42": [3.05, -0.09, 9.0], "Al43": [10.13, 9.89, 1.95], "Al44": [3.09, 5.43, 6.42], "Al45": [9.74, 9.33, 10.04], "Al46": [2.92, 8.38, 5.62], "Al47": [2.58, 8.2, 10.83], "Al48": [1.9, 5.64, 1.59], "N49": [0.14, 8.69, 8.81], "N50": [0.01, 5.43, 8.49], "N51": [9.47, 8.42, 1.13], "N52": [4.31, 8.11, 1.16], "N53": [7.45, 0.49, 7.2], "N54": [2.71, 7.12, 9.28], "N55": [7.9, 9.62, 9.66], "N56": [7.01, 4.77, 4.01], "N57": [1.32, 5.42, 5.65], "N58": [7.09, 8.33, 6.63], "N59": [5.13, 5.26, 10.09], "N60": [9.25, 6.0, 5.9], "N61": [1.43, 7.4, 1.42], "N62": [3.48, 4.44, 7.88], "N63": [2.2, 4.49, 0.18], "N64": [1.21, 10.09, 2.79], "O65": [1.08, 2.79, 9.23], "O66": [9.74, 1.16, 8.77], "O67": [9.87, 5.59, 0.27], "O68": [1.92, 9.99, 5.71], "O69": [6.73, 9.95, 1.81], "O70": [4.72, 3.17, 2.85], "O71": [8.3, 1.82, 3.95], "O72": [3.13, 5.62, 2.83], "O73": [9.85, 9.91, 6.1], "O74": [6.52, 5.28, 7.01], "O75": [3.47, 1.07, 4.45], "O76": [7.2, 1.65, 10.07], "O77": [4.47, 1.2, 6.82], "O78": [6.24, 2.77, 5.45], "O79": [7.74, 4.36, 9.42], "O80": [10.08, 2.88, 6.63], "O81": [7.02, 7.21, 0.99], "O82": [1.45, 0.26, 8.03], "O83": [3.75, 7.12, 6.61], "O84": [4.87, 10.8, 10.08], "O85": [4.46, 9.4, 5.41], "O86": [5.84, 7.48, 3.78], "O87": [4.27, 4.78, 5.21], "O88": [4.53, 2.68, 0.38], "O89": [7.04, 3.47, 1.54], "O90": [7.08, 10.03, 4.72], "O91": [3.51, 9.62, 7.82], "O92": [3.01, 7.87, 3.92], "O93": [5.48, 7.89, 9.13], "O94": [0.49, 5.39, 2.6], "O95": [2.13, 3.34, 3.87], "O96": [10.22, -0.06, 0.38], "O97": [9.8, 2.95, 0.26], "O98": [0.29, 8.17, 4.24], "O99": [2.08, 2.31, 6.61], "O100": [2.36, 9.97, 10.57], "O101": [8.01, 6.91, 8.58], "O102": [8.71, 6.39, 2.9], "O103": [9.22, 10.39, 3.33], "O104": [3.4, 1.7, 9.1], "O105": [0.41, 1.23, 4.7], "O106": [5.68, 2.77, 8.27], "O107": [5.38, 5.71, 2.01], "O108": [9.87, 3.87, 4.27], "O109": [1.27, 7.86, 6.74], "O110": [6.21, 1.24, 3.05], "O111": [3.98, 0.13, 1.93], "O112": [1.74, 1.57, 0.8], "H113": [3.29, 3.27, 1.61]}}, "gap_in_hse06_ev": 3.96, "gap_in_r2scan_ev": 3.12, "levels": [{"charges": "+1/0", "above_valence_edge_in_hse06_ev": 4.11, "below_conduction_edge_in_hse06_ev": -0.15, "above_valence_edge_in_r2scan_ev": 3.3, "notes_on_hse06": ["Here it lies above the conduction edge, so charge 0 is at best metastable."]}, {"charges": "0/−1", "above_valence_edge_in_hse06_ev": 0.6, "below_conduction_edge_in_hse06_ev": 3.37, "above_valence_edge_in_r2scan_ev": 0.05}, {"charges": "+1/−1", "above_valence_edge_in_hse06_ev": 2.36, "below_conduction_edge_in_hse06_ev": 1.61, "above_valence_edge_in_r2scan_ev": 1.68}], "vertical_levels": [{"from_charge": "0", "to_charge": "−1", "above_valence_edge_in_hse06_ev": 2.98, "below_conduction_edge_in_hse06_ev": 0.98}], "u_by_charge_in_hse06_ev": {"0": -3.52}, "states_in_hse06": [{"charge": "+1", "unpaired_electrons": 0, "carriers": "on or beside the defect", "lowest_of_the_charges_tried_at_fermi_levels": "below 2.36 eV", "formation_energy_in_hse06_ev": -1.49, "formation_energy_in_r2scan_ev": -0.81, "correction_included_in_hse06_ev": 0.24, "bonds_of_the_added_H": "N at 1.02 Å", "unpaired_electrons_tried_in_either_method": [0], "starts": {"HSE06": 1, "r²SCAN": 25}, "largest_force_ev_per_angstrom": 0.022, "relaxed_positions_of_atoms_that_moved_over_0.15_angstrom": {"Al3": [0.08, 10.17, 4.7], "Al16": [2.36, 0.03, 1.24], "N64": [1.36, 10.08, 2.7], "H113": [1.93, -0.3, 3.37]}}, {"charge": "0", "unpaired_electrons": 1, "carriers": "on or beside the defect", "formation_energy_in_hse06_ev": 2.62, "formation_energy_in_r2scan_ev": 2.5, "bonds_of_the_added_H": "none", "atoms_with_most_spin": [{"atom": "H113", "spin": 0.66}, {"atom": "O112", "spin": 0.13, "from_the_added_atom_angstrom": 1.9, "bonds": "Al at 1.77, Al at 1.79, Al at 1.93 Å"}], "other_minima": [{"uncorrected_energy_over_this_in_hse06_ev": -0.24, "unpaired_electrons": 1, "carriers": "some trapped elsewhere in the film"}], "unpaired_electrons_tried_in_either_method": [1], "starts": {"HSE06": 2, "r²SCAN": 26}, "largest_force_ev_per_angstrom": 0.024, "relaxed_positions_of_atoms_that_moved_over_0.15_angstrom": {"H113": [2.61, 2.04, 2.31]}}, {"charge": "−1", "unpaired_electrons": 0, "lowest_of_the_charges_tried_at_fermi_levels": "above 2.36 eV", "formation_energy_in_hse06_ev": 3.22, "formation_energy_in_r2scan_ev": 2.55, "correction_included_in_hse06_ev": 0.19, "bonds_of_the_added_H": "Al at 1.67, Al at 1.85 Å", "unpaired_electrons_tried_in_either_method": [0], "starts": {"HSE06": 1, "r²SCAN": 15}, "largest_force_ev_per_angstrom": 0.008, "relaxed_positions_of_atoms_that_moved_over_0.15_angstrom": {"Al16": [2.38, 0.15, 1.57], "Al37": [4.38, 1.33, 2.99], "O70": [4.85, 3.23, 2.92], "O96": [10.07, -0.03, 0.35], "O111": [4.07, -0.17, 2.07], "O112": [1.66, 1.47, 0.6], "H113": [2.85, 1.73, 2.42]}}]}